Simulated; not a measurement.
{"material": "amorphous Al₂Si₂O₇ on 4H-SiC", "family": "amorphous insulators on GaN and silicon carbide", "design": {"channel": "4H-SiC", "host": "Al", "guest": "Si", "share": 0.5, "nitrogen": 0}, "what": "one cell of amorphous Al₂Si₂O₇", "formula": "Al22O77Si22", "method": "Quenched from the melt with the learned potential PET-MAD, which also gave the vibrations, and relaxed with its cell in r²SCAN (our DFT code). The gap with vibrations is from one snapshot, so its difference from the gap at rest is noisy. A gap is at Γ. It passes over one filled level for every 20 anions, and up to as many empty ones that are spread over fewer than ten atoms. The optical permittivity is from r²SCAN in VASP.", "check_against_measurements": {"summary": "Barriers for holes were compared with 18 photoemission values from three groups, mostly of simple oxides on GaN. A change of insulator within one group's values was 0.63 eV off, against 1.03 eV for predicting no change, but among the metal oxides alone it was hardly better than predicting no change. Barriers for electrons failed the same check (1.6 eV off, no better than no change), and oxynitrides, the interface's own dipole and the other properties are unchecked.", "properties": {"barrier for holes": {"bar": "missed, with an error in a change of 0.63 eV, where 0.5 was allowed and predicting no change gives 1.03", "least_change_taken_as_resolved": "0.65 eV"}}, "failed": {"barrier for electrons": "an error in a change of 1.63 eV, against a bar of 0.50 and 1.60 for predicting no change"}}, "known_limit": "Against 12 measured cases on GaN and SiC, ten of this method's conduction edges were within about 0.8 eV, as often high as low. MgO's was about 3 eV too low, and that of an oxide of Al and Ti 1.5 eV too high. So a change in the barrier for electrons between insulators was no better than predicting none.", "caveats": ["By our own rule, a cell is partly crystallised if its cations' strongest Bragg peak is over half a perfect crystal's. Glassy ones have 0.15 to 0.4 of it, and some lie between.", "The hybrid's gaps of these glasses can miss those of real films by about 2 eV either way. Silica's is 9.9 eV against a measured 8.9 (Afanas'ev and Stesmans, 2000), and MgO's barriers on GaN are 2.3 eV for holes and 0.1 for electrons, against a measured 1.2 and 2.8 (Supardan and colleagues, 2019)."], "quench_ps": 13.8, "partly_crystallised": false, "density_g_cm3": 2.332, "optical_permittivity_zz": 2.25, "gap_ev": {"r2scan": 4.85, "hse06": 5.946, "dielectric_dependent_pbe0": 8.693, "dielectric_dependent_pbe0_with_vibrations": 8.47}, "cations": {"Al": {"anions_around": 4.136, "median_bond_angstrom": 1.778}, "Si": {"anions_around": 4.0, "median_bond_angstrom": 1.62}}, "largest_force_left_ev_angstrom": 0.039, "structure_from_learned_potential": {"lattice_angstrom": [[12.007, 0.0, 0.0], [0.0, 12.007, 0.0], [0.0, 0.0, 12.007]], "sites_fractional": [["O", 0.3519, 0.7376, 0.2564], ["Al", 0.6204, 0.1988, 0.1169], ["O", 0.4054, 0.002, 0.9316], ["O", 0.7373, 0.7104, 0.1248], ["Al", 0.6324, 0.7918, 0.1732], ["O", 0.1234, 0.3464, 0.4584], ["Al", 0.0072, 0.9549, 0.9439], ["O", 0.4087, 0.5451, 0.3844], ["O", 0.2623, 0.8307, 0.6136], ["Al", 0.565, 0.5103, 0.7382], ["O", 0.6922, 0.861, 0.4819], ["O", 0.8044, 0.5637, 0.4663], ["O", 0.8241, 0.411, 0.3096], ["O", 0.2006, 0.6305, 0.3799], ["O", 0.5411, 0.3013, 0.0332], ["O", 0.1608, 0.0304, 0.6274], ["O", 0.3586, 0.604, 0.0829], ["O", 0.9169, 0.223, 0.0822], ["Si", 0.8633, 0.2586, 0.5544], ["Si", 0.1495, 0.8989, 0.6007], ["O", 0.2765, 0.2041, 0.5465], ["O", 0.8159, 0.6355, 0.9394], ["O", 0.2792, 0.4311, 0.5585], ["O", 0.5555, 0.2781, 0.6417], ["O", 0.7447, 0.69, 0.6263], ["Al", 0.0513, 0.4389, 0.5463], ["Si", 0.8515, 0.1227, 0.0187], ["O", 0.162, 0.2296, 0.725], ["Al", 0.7705, 0.8742, 0.3599], ["Al", 0.2102, 0.2842, 0.0047], ["O", 0.0095, 0.3719, 0.2001], ["Si", 0.5746, 0.2734, 0.7723], ["O", 0.7425, 0.2874, 0.4935], ["Al", 0.9496, 0.8845, 0.4705], ["Si", 0.019, 0.2395, 0.1673], ["O", 0.8871, 0.7715, 0.3972], ["O", 0.5346, 0.1169, 0.1925], ["Si", 0.3371, 0.4782, 0.1301], ["O", 0.5656, 0.7323, 0.2888], ["Si", 0.1676, 0.3539, 0.7761], ["O", 0.3327, 0.0944, 0.7373], ["O", 0.8622, 0.5246, 0.1196], ["O", 0.9362, 0.9609, 0.8154], ["Si", 0.3229, 0.498, 0.665], ["O", 0.2641, 0.6181, 0.6767], ["Si", 0.9388, 0.8638, 0.7299], ["O", 0.8871, 0.7527, 0.791], ["Al", 0.1921, 0.8449, 0.9364], ["O", 0.0214, 0.5771, 0.5181], ["Al", 0.5536, 0.9845, 0.2286], ["Si", 0.3071, 0.7442, 0.7094], ["O", 0.3989, 0.7486, 0.4468], ["O", 0.4958, 0.1878, 0.8422], ["O", 0.0613, 0.8379, 0.6853], ["O", 0.4535, 0.5146, 0.6538], ["Si", 0.727, 0.825, 0.6038], ["Al", 0.5554, 0.7689, 0.7834], ["O", 0.6588, 0.3182, 0.1994], ["O", 0.3278, 0.3891, 0.0259], ["O", 0.7774, 0.1712, 0.312], ["O", 0.5268, 0.8831, 0.1191], ["O", 0.0888, 0.8914, 0.481], ["O", 0.3408, 0.3219, 0.3787], ["Al", 0.5851, 0.4133, 0.1197], ["Si", 0.8321, 0.2444, 0.8012], ["O", 0.2294, 0.4747, 0.2067], ["O", 0.3218, 0.2112, 0.9322], ["O", 0.4556, 0.4399, 0.1947], ["Si", 0.8936, 0.1222, 0.3535], ["O", 0.1491, 0.9815, 0.9381], ["O", 0.9204, 0.377, 0.5678], ["Al", 0.4461, 0.8788, 0.9959], ["Si", 0.7622, 0.5955, 0.0617], ["Al", 0.7753, 0.6535, 0.7933], ["O", 0.2568, 0.779, 0.8282], ["O", 0.8439, 0.1999, 0.6736], ["O", 0.6984, 0.266, 0.8147], ["O", 0.0434, 0.801, 0.9586], ["O", 0.1646, 0.6847, 0.1574], ["O", 0.6563, 0.8535, 0.7121], ["O", 0.9968, 0.1524, 0.2713], ["Al", 0.9635, 0.4731, 0.7823], ["Si", 0.3301, 0.6493, 0.3848], ["O", 0.5243, 0.3928, 0.8286], ["Al", 0.4469, 0.4121, 0.3471], ["Si", 0.7756, 0.5583, 0.5932], ["O", 0.0829, 0.4308, 0.6995], ["O", 0.9157, 0.0071, 0.0418], ["O", 0.8637, 0.8767, 0.6097], ["Si", 0.2919, 0.7127, 0.1319], ["O", 0.02, 0.5697, 0.8693], ["O", 0.6651, 0.4774, 0.6205], ["O", 0.6287, 0.6292, 0.7953], ["O", 0.6513, 0.5207, 0.0536], ["O", 0.8786, 0.9823, 0.3806], ["O", 0.9894, 0.5642, 0.2899], ["O", 0.4398, 0.746, 0.7054], ["O", 0.2914, 0.4128, 0.7701], ["Al", 0.9299, 0.624, 0.4198], ["Al", 0.1384, 0.5793, 0.2579], ["Al", 0.9633, 0.6897, 0.9114], ["Si", 0.3814, 0.1086, 0.8603], ["O", 0.8455, 0.5439, 0.7124], ["O", 0.3069, 0.8172, 0.0445], ["O", 0.9257, 0.168, 0.4768], ["O", 0.1312, 0.3469, 0.9032], ["O", 0.6904, 0.911, 0.2465], ["O", 0.8657, 0.1498, 0.8868], ["O", 0.1409, 0.226, 0.1133], ["Al", 0.7217, 0.3091, 0.334], ["Al", 0.6212, 0.3553, 0.5395], ["O", 0.7221, 0.1262, 0.0493], ["O", 0.5307, 0.7988, 0.918], ["Al", 0.4341, 0.3183, 0.9374], ["Si", 0.4602, 0.7992, 0.3364], ["Si", 0.9134, 0.461, 0.2275], ["Si", 0.2333, 0.139, 0.6556], ["O", 0.4679, 0.9303, 0.3331], ["Si", 0.2538, 0.3218, 0.4792], ["O", 0.5794, 0.3717, 0.4005], ["O", 0.8955, 0.3569, 0.826]]}, "structure_after_r2scan": {"lattice_angstrom": [[11.923, 0.035, 0.133], [0.035, 11.99, 0.444], [0.133, 0.444, 12.191]], "sites_fractional": [["O", 0.3484, 0.732, 0.25], ["Al", 0.6269, 0.1977, 0.1258], ["O", 0.4078, 0.0035, 0.9415], ["O", 0.7329, 0.7123, 0.1195], ["Al", 0.6351, 0.7901, 0.1812], ["O", 0.1229, 0.3562, 0.4706], ["Al", 0.0033, 0.9482, 0.9363], ["O", 0.4123, 0.5405, 0.3636], ["O", 0.2692, 0.8396, 0.6154], ["Al", 0.5656, 0.5149, 0.7325], ["O", 0.6952, 0.866, 0.483], ["O", 0.8027, 0.5702, 0.4643], ["O", 0.8146, 0.4144, 0.3125], ["O", 0.1945, 0.6094, 0.369], ["O", 0.5496, 0.3008, 0.0338], ["O", 0.1696, 0.0396, 0.6264], ["O", 0.3605, 0.602, 0.0835], ["O", 0.9288, 0.2165, 0.0757], ["Si", 0.8633, 0.262, 0.5562], ["Si", 0.1562, 0.9102, 0.6009], ["O", 0.284, 0.2241, 0.5667], ["O", 0.8106, 0.6391, 0.9354], ["O", 0.2846, 0.4511, 0.5468], ["O", 0.5491, 0.284, 0.6437], ["O", 0.7526, 0.689, 0.6237], ["Al", 0.0466, 0.4468, 0.5501], ["Si", 0.859, 0.1171, 0.0238], ["O", 0.1509, 0.2262, 0.7348], ["Al", 0.7745, 0.8832, 0.3616], ["Al", 0.213, 0.2911, 0.0057], ["O", 0.9989, 0.3735, 0.1951], ["Si", 0.5736, 0.2767, 0.7708], ["O", 0.7402, 0.2884, 0.5004], ["Al", 0.9571, 0.8858, 0.4691], ["Si", 0.019, 0.2432, 0.1662], ["O", 0.8939, 0.7797, 0.3948], ["O", 0.532, 0.1147, 0.1952], ["Si", 0.3358, 0.4725, 0.1258], ["O", 0.5628, 0.726, 0.2948], ["Si", 0.1648, 0.3511, 0.7745], ["O", 0.33, 0.1004, 0.7516], ["O", 0.8588, 0.5312, 0.1191], ["O", 0.9262, 0.955, 0.813], ["Si", 0.3243, 0.5026, 0.6575], ["O", 0.2655, 0.6212, 0.6778], ["Si", 0.9398, 0.8655, 0.727], ["O", 0.8935, 0.7462, 0.7823], ["Al", 0.1915, 0.8387, 0.9303], ["O", 0.0172, 0.5863, 0.5171], ["Al", 0.5487, 0.9786, 0.2264], ["Si", 0.3091, 0.7445, 0.7102], ["O", 0.3815, 0.7311, 0.4407], ["O", 0.4964, 0.1908, 0.8491], ["O", 0.0668, 0.8486, 0.6884], ["O", 0.4562, 0.5195, 0.6477], ["Si", 0.7327, 0.8251, 0.6027], ["Al", 0.5569, 0.7666, 0.7869], ["O", 0.6563, 0.3158, 0.2038], ["O", 0.3322, 0.3921, 0.0208], ["O", 0.7723, 0.174, 0.3244], ["O", 0.5296, 0.881, 0.1197], ["O", 0.0951, 0.9057, 0.4843], ["O", 0.3359, 0.3243, 0.3819], ["Al", 0.5841, 0.41, 0.1175], ["Si", 0.8337, 0.2397, 0.8008], ["O", 0.2231, 0.4638, 0.1974], ["O", 0.3232, 0.213, 0.941], ["O", 0.4521, 0.4278, 0.19], ["Si", 0.8923, 0.1294, 0.3618], ["O", 0.1463, 0.975, 0.9235], ["O", 0.9142, 0.3838, 0.5653], ["Al", 0.451, 0.8754, 0.9983], ["Si", 0.7568, 0.6006, 0.0591], ["Al", 0.777, 0.6514, 0.7873], ["O", 0.2553, 0.7711, 0.8274], ["O", 0.8542, 0.1987, 0.6776], ["O", 0.6992, 0.2656, 0.8061], ["O", 0.0407, 0.7928, 0.953], ["O", 0.1628, 0.6796, 0.1523], ["O", 0.6642, 0.8473, 0.7124], ["O", 0.9943, 0.1579, 0.2749], ["Al", 0.9636, 0.47, 0.7892], ["Si", 0.3231, 0.6352, 0.3738], ["O", 0.5254, 0.3942, 0.8261], ["Al", 0.4476, 0.4062, 0.3415], ["Si", 0.783, 0.5571, 0.5929], ["O", 0.0791, 0.433, 0.6992], ["O", 0.9223, 0.9984, 0.0419], ["O", 0.8691, 0.8778, 0.6058], ["Si", 0.2916, 0.7086, 0.1287], ["O", 0.0155, 0.5616, 0.8742], ["O", 0.6688, 0.4782, 0.6211], ["O", 0.629, 0.626, 0.7935], ["O", 0.6472, 0.5246, 0.054], ["O", 0.8806, 0.9889, 0.3857], ["O", 0.984, 0.5608, 0.2885], ["O", 0.4432, 0.7451, 0.7095], ["O", 0.2905, 0.4047, 0.7556], ["Al", 0.9295, 0.6289, 0.4134], ["Al", 0.134, 0.5668, 0.2502], ["Al", 0.9622, 0.684, 0.9076], ["Si", 0.38, 0.1127, 0.8701], ["O", 0.8475, 0.5398, 0.7141], ["O", 0.3077, 0.8144, 0.038], ["O", 0.9259, 0.1753, 0.4788], ["O", 0.1324, 0.3488, 0.9017], ["O", 0.6898, 0.9075, 0.2494], ["O", 0.8608, 0.1421, 0.8911], ["O", 0.1456, 0.2347, 0.1201], ["Al", 0.7143, 0.3095, 0.3396], ["Al", 0.621, 0.3623, 0.5407], ["O", 0.7321, 0.1236, 0.0681], ["O", 0.5314, 0.7987, 0.917], ["Al", 0.4413, 0.3155, 0.9411], ["Si", 0.4521, 0.7888, 0.335], ["Si", 0.9062, 0.4637, 0.2284], ["Si", 0.2328, 0.1458, 0.6674], ["O", 0.4586, 0.92, 0.329], ["Si", 0.255, 0.3353, 0.4863], ["O", 0.5785, 0.3703, 0.402], ["O", 0.8979, 0.3484, 0.8282]]}, "run_times": ["r²SCAN and HSE06 on the channel's crystal in our DFT code (8 atoms): 8 s on 16 vCPUs (Intel Xeon).", "melt, quench and vibrations of the glass with PET-MAD, 6 runs (121 atoms): 1,973 to 2,787 s each on 4 vCPUs (AMD EPYC).", "r²SCAN relaxation of the glass in our DFT code, 6 runs (121 atoms): 88 to 274 s each on 16 vCPUs (AMD EPYC).", "levels of the glass in our DFT code, once with HSE06 and twice with dielectric-dependent PBE0, 6 runs (121 atoms): 221 to 248 s each on 16 vCPUs (AMD EPYC).", "melt and quench of the insulator on the channel with PET-MAD, 10 runs (290 atoms): 1,175 to 1,760 s each on 16 vCPUs (AMD EPYC).", "r²SCAN relaxation of the stack in our DFT code, 10 runs (386 atoms): 161 to 604 s each on 16 vCPUs (AMD EPYC, Intel Xeon)."]}